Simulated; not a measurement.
{"formula": "MgRuIn2", "space_group": "Cmcm", "property": "Mössbauer parameters", "of": {"nucleus": "99Ru"}, "method": {"name": "r²SCAN", "program": "dft", "known_error": "In our tests its isomer shifts missed 11 measured ones by 0.06 mm/s on average, of a range of 1.9."}, "notes": ["The parameters are for atoms at rest. Velocities are for the γ ray of 89.4 keV. The coupling is eQVzz, for the excited level's tabulated quadrupole moment Q of +231 mb (Stone, IAEA, INDC(NDS)-0833, 2021).", "The isomer shift is against Ru metal, from the density at the nucleus by a straight line that is fitted to the measured shifts of 11 sites. Four of those are complex ions, which we calculated in salts of our own choice. We haven't compared this nucleus's calculated couplings with measured ones.", "Spin–orbit coupling is left out, which can move the gradients at and beside In. In our tests it moved some heavy elements' by next to nothing, and Bi's in Bi₂Se₃ by over half."], "values": {"sites": {"Ru": {"isomer_shift_mm_per_s": -0.58, "quadrupole_coupling_mm_per_s": 0.17, "Vzz_1e21_V_per_m2": 2.25, "asymmetry": 0.42, "Vzz_axis": "along a"}}}, "structure": {"cell": {"a": 3.454, "b": 10.458, "c": 8.685}, "sites": [["Mg", "4c", 0, 0.0495, 0.25], ["Ru", "4c", 0, 0.7567, 0.25], ["In", "8f", 0, 0.363, 0.046]], "relaxed_in": "r²SCAN", "starting_structure": "a calculated one from the Alexandria database"}, "ground_state": {"method": "r²SCAN", "program": "dft", "energy_above_hull_meV_per_atom": 81, "magnetic_order": "none"}, "notes_on_the_results": {"notes": ["By Löwdin's projections, Ru's d orbitals hold 7.78 electrons, and dxy + dx²−y² − (dxz + dyz)/2 − dz² is +0.11, with z along the axis of Vzz. These counts move charge from anions to cations, so they compare only between sites with like neighbours, and to about 0.03 electron. A positive imbalance makes Vzz more positive, but uneven p orbitals, which aren't counted, often outweigh it."]}, "run_times": {"this_property": ["r²SCAN single point with electric field gradients, 2 runs (8 atoms): 10 s (1,176 k-points) and 19 s (2,592 k-points) on 16 vCPUs.", "r²SCAN single point (8 atoms, 576 k-points): 22 s on 4 vCPUs (AMD EPYC).", "Together these used 9.2 vCPU-minutes."]}}